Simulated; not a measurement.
{"formula": "RbTl(SO4)2", "space_group": "R32", "property": "Seebeck coefficient against doping and temperature", "of": {"carriers": "electrons"}, "method": {"name": "Boltzmann equation at a constant relaxation time, on r²SCAN's bands with spin–orbit coupling", "program": "The DFT code and BoltzTraP2 26.3.1", "known_error": "In our only tests with gaps over 1 eV in r²SCAN, on three oxides and TiCoSb, whose gaps reach 2.2 eV, it fell short of all 14 measured coefficients, typically by a third. Our checks add no k-points between the lines that a note describes, so a value can occasionally be off by several times what they show, above all where many bands cross near an edge, as in a supercell."}, "notes": ["Each mass is that of one parabolic band with as many electrons and the same conductivity or Seebeck coefficient.", "The values without an axis are for grains of all orientations side by side.", "While one sign of carrier conducts, the coefficient depends on how the relaxation time changes with energy, and not on its length. The second set of values has scattering in proportion to the density of states, which in doped crystals missed measurements by more, nearly always falling short, and sometimes had the wrong sign.", "The highest power factor is sought among the dopings of 10¹⁷ to 10²¹ per cm³ that give the coefficient the carriers' own sign, and leave the Fermi level within 0.5 eV of the gap.", "Doping only moves the Fermi level in the static crystal's bands, which is crude at 10²¹ per cm³. Phonon drag and polarons are left out, and whether the crystal can be so doped or so heated isn't calculated.", "The remaining notes are on the crystal's structure and ground state.", "A real form can lie above another if it is made at high pressure or temperature. DFT can also misrank two forms, as r²SCAN puts rutile above anatase, and hcp Co above bcc.", "The gap in r²SCAN is typically 20 to 30% too narrow, by our tests."], "structure": {"cell": {"a": 4.903, "c": 25.857}, "sites": [["Rb", "3a", 0, 0, 0], ["Tl", "3b", 0, 0, 0.5], ["S", "6c", 0, 0, 0.2415], ["O", "6c", 0, 0, 0.2976], ["O", "18f", 0.0052, 0.7159, 0.2219]], "relaxed_in": "r²SCAN", "starting_structure": "a calculated one from the Materials Project"}, "values": {"net_doping_per_cm3": [1e+18, 1e+19, 1e+20, 1e+21], "seebeck_coefficient_microvolt_per_K": {"300 K": [-546, -349, -166, -34], "600 K": [-647, -449, -254, -78], "900 K": [-701, -503, -305, -112]}, "seebeck_coefficient_with_scattering_by_density_of_states_microvolt_per_K": {"300 K": [-483, -287, -104, 21], "600 K": [-587, -389, -195, -20], "900 K": [-653, -455, -257, -65]}, "seebeck_coefficient_by_axis_microvolt_per_K": {"a": {"300 K": [-552, -355, -173, -40], "600 K": [-654, -456, -262, -84], "900 K": [-706, -508, -310, -117]}, "c": {"300 K": [-526, -329, -140, 20], "600 K": [-615, -417, -221, -41], "900 K": [-674, -476, -278, -85]}}, "conductivity_over_relaxation_time_1e18_per_ohm_m_s": {"300 K": [0.015, 0.15, 1.3, 6.4], "600 K": [0.0076, 0.076, 0.7, 4.0], "900 K": [0.0039, 0.038, 0.37, 2.5]}, "conductivity_over_relaxation_time_by_axis_1e18_per_ohm_m_s": {"a": {"300 K": [0.017, 0.17, 1.6, 8.5], "600 K": [0.0093, 0.092, 0.86, 5.2], "900 K": [0.0048, 0.048, 0.46, 3.3]}, "c": {"300 K": [0.011, 0.1, 0.88, 2.1], "600 K": [0.0043, 0.042, 0.38, 1.6], "900 K": [0.0019, 0.019, 0.18, 1.0]}}, "fermi_level_above_the_conduction_band_bottom_eV": {"300 K": [-0.1, -0.04, 0.03, 0.15], "600 K": [-0.28, -0.16, -0.04, 0.1], "900 K": [-0.5, -0.33, -0.15, 0.05]}, "conductivity_mass_in_electron_masses": {"300 K": [1.9, 1.9, 2.1, 4.4], "600 K": [3.7, 3.7, 4.0, 7.1], "900 K": [7.3, 7.3, 7.7, 11]}, "seebeck_mass_in_electron_masses": {"300 K": [1.5, 1.5, 1.5, 1.1], "600 K": [1.6, 1.6, 1.6, 1.4], "900 K": [1.7, 1.7, 1.6, 1.4]}, "highest_power_factor_over_relaxation_time_1e10_W_per_m_K2_s": {"300 K": 3.7, "600 K": 5.1, "900 K": 4.6}, "doping_at_that_power_factor_per_cm3": {"300 K": 1e+20, "600 K": 2e+20, "900 K": 4e+20}, "seebeck_coefficient_at_that_power_factor_microvolt_per_K": {"300 K": -158, "600 K": -187, "900 K": -198}, "gap_of_these_bands_eV": 2.72}, "ground_state": {"method": "r²SCAN", "program": "dft", "energy_above_hull_meV_per_atom": 13, "magnetic_order": "none"}, "notes_on_the_results": {"notes": ["The bands have a gap of 2.72 eV, against a gap of 2.72 eV without spin–orbit coupling.", "Within 0.3 eV of their bottom, the conduction bands have minima at Γ (one valley) and at the zone-boundary point k = (0, 0.5, 1) (3 valleys, 0.24 eV higher). Here k is in the reciprocal axes of the conventional cell. Valleys with a barrier of under 15 meV between them count as one. Where two bands cross, the interpolation can make the crossing look like a valley.", "The sums count the calculated bands' states within 1.2 eV of the band edges, with BoltzTraP2's limit on the Fermi function's argument (fd._FD_XMAX) set to 60. For the second set, our script finds the mean squared velocity at each energy in bins of 0.005 meV, on up to eight randomly shifted k-meshes.", "BoltzTraP2 interpolated the bands from 141 k-points that symmetry leaves distinct, and misses further points near the edges by about 2 meV. The crystal's lattice planes lie up to 8.6 Å apart, so each k-point near a band edge was put on a line of 16 across the zone, at right angles to those planes. As a check, the sums were repeated with lines of half as many, and with a Fourier series that is smoother from one line to the next, each time with other random shifts. That changes the given tables of Seebeck coefficients and conductivities by 1% or less, with a coefficient's size taken as at least 86 μV/K and at most 500.", "The remaining notes are on the crystal's structure and ground state.", "The crystal lies 13 meV per atom above another structure of this formula, one from OQMD in space group C2."]}, "run_times": {"this_property": ["r²SCAN+SOC single point with band energies, 2 runs (12 atoms, 50 k-points): 17 s (bands at 35 k-points) and 29 s (bands at 34 k-points) on 16 vCPUs (Intel Xeon).", "r²SCAN+SOC single point with band energies (12 atoms, 50 k-points, bands at 102 k-points): 3.0 min on 4 vCPUs (Intel Xeon).", "BoltzTraP2, band interpolation and Boltzmann transport, 3 runs (12 atoms, 14 bands): from 21 s to 26 s (both of those: 141 irreducible k-points) on 4 vCPUs (AMD EPYC), summing to 72 s.", "BoltzTraP2, band interpolation and search for valleys (12 atoms, 14 bands, 45 irreducible k-points): 3 s on 4 vCPUs (AMD EPYC).", "Together these used 29 vCPU-minutes."]}}